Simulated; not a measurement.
{"formula": "ZrNb5C4", "space_group": "C2/m", "property": "relaxed structure and formation energy", "method": {"name": "r²SCAN", "program": "dft", "known_error": "On alloys and other crystals with few anions or none in our tests, it missed measured formation enthalpies by 0.05 eV per atom and volumes by 1.5% on average. Its competing phases and elements may have used any of our builds. Put on one zero, their energies agreed within 0.13 meV per atom in nine of ten, but about one magnetic run in fifty ended in another state."}, "notes": ["A learned potential took the relaxation's first steps, and DFT finished it. No distortion of lower symmetry was looked for, except any that an order of spins or orbitals brings, so the crystal may be unstable against one.", "The hull is built from a list of measured and predicted phases of these elements, in the same method. Most of those were relaxed by a learned potential and then loosely by DFT, which in a few left the potential's cell as it was.", "In our tests the cohesive energies of 22 transition metals missed by 0.4 eV per atom on average, and a compound carries its elements' errors in proportion.", "The states at the Fermi level are averaged over about 0.1 eV.", "A label such as Nb1 counts that element's sites, in the structure's order.", "The formation energy is relative to ω-Zr (lower in r²SCAN than its usual form), bcc Nb and graphite.", "Our list of phases has no other structure of this formula, so none was compared."], "structure": {"cell": {"a": 13.815, "b": 3.164, "c": 6.38, "beta": 104.6}, "sites": [["Zr", "2a", 0, 0, 0], ["Nb", "2c", 0, 0, 0.5], ["Nb", "4i", 0.331, 0, 0.6744], ["Nb", "4i", 0.3352, 0, 0.1533], ["C", "4i", 0.1707, 0, 0.089], ["C", "4i", 0.4946, 0, 0.7364]], "relaxed_in": "r²SCAN", "before_relaxation": {"source": "a calculated one from the Alexandria database", "space_group": "C2/m", "cell": {"a": 13.876, "b": 3.183, "c": 6.403, "beta": 104.62}, "sites": [["Zr", "2a", 0, 0, 0], ["Nb", "2c", 0, 0, 0.5], ["Nb", "4i", 0.3308, 0, 0.6743], ["Nb", "4i", 0.3352, 0, 0.1529], ["C", "4i", 0.1707, 0, 0.0896], ["C", "4i", 0.4946, 0, 0.7366]]}}, "values": {"formation_energy_eV_per_atom": -0.627, "energy_above_hull_meV_per_atom": 86, "cohesive_energy_eV_per_atom": 7.46, "band_gap_eV": 0.0, "states_at_fermi_level_per_eV_per_atom": 0.4, "unenhanced_sommerfeld_coefficient_mJ_per_K2_per_mol_of_atoms": 0.94, "density_g_per_cm3": 7.43, "volume_Å3_per_atom": 13.5, "magnetic_order": "none", "dimensions_of_bonding": 3, "is_polar": false, "nearest_neighbours_Å": {"Nb–C": 2.19, "Zr–C": 2.28}, "neighbours": {"Zr": "6 C (2 at 2.28 and 4 at 2.30 Å), 10 Nb (4 at 3.12, 4 at 3.13 and 2 at 3.19 Å) and 2 Zr at 3.16 Å [ZrC₆ octahedron]", "Nb1": "4 C at 2.20 Å, 10 Nb (2 at 3.16, 4 at 3.17 and 4 at 3.24 Å) and 2 Zr at 3.19 Å", "Nb2": "3 C at 2.19 Å, 10 Nb at 3.04 to 3.34 Å and 2 Zr at 3.13 Å", "Nb3": "4 C (2 at 2.20, 1 at 2.21 and 1 at 2.28 Å), 10 Nb at 3.04 to 3.34 Å and 2 Zr at 3.12 Å", "C1": "5 Nb (2 at 2.19, 2 at 2.20 and 1 at 2.21 Å) and 1 Zr at 2.28 Å", "C2": "4 Nb (1 at 2.19, 2 at 2.20 and 1 at 2.28 Å) and 2 Zr at 2.30 Å"}, "lowest_mixture_of_other_formulas": [{"formula": "Nb2C", "space_group": "Pnma", "share_of_atoms": 0.51, "formation_energy_eV_per_atom": -0.591, "structure_is_from": "the Materials Project"}, {"formula": "Zr3Nb6C8", "space_group": "P-31m", "share_of_atoms": 0.453, "formation_energy_eV_per_atom": -0.828, "structure_is_from": "our own calculations"}, {"formula": "Zr6C5", "space_group": "C2/m", "share_of_atoms": 0.037, "formation_energy_eV_per_atom": -0.975, "structure_is_from": "Alexandria"}], "energy_above_that_mixture_meV_per_atom": 86}, "notes_on_the_results": {"notes": ["Through its 6 C, Zr shares edges with 2 Zr and 10 Nb, and corners with 6 Nb. Through its 4 C, Nb1 shares edges with 2 Zr and 2 Nb, and corners with 4 Zr and 8 Nb (Nb–C–Nb 90 to 95°). Through its 3 C, Nb2 shares edges with 2 Zr and 1 Nb, and corners with 9 Nb (Nb–C–Nb 92 to 177°). Through its 4 C, Nb3 shares edges with 2 Zr and 3 Nb, and corners with 1 Zr and 9 Nb (Nb–C–Nb 90 to 177°).", "No lower state came from starting with parallel spins."]}, "run_times": {"relaxation_and_ground_state": ["The learned potential PET-MAD, first guess at the structure, which DFT may not use (10 atoms): 21 s on 4 vCPUs (AMD EPYC).", "r²SCAN single point, 2 runs (10 atoms): 10 s (80 k-points, spin-polarised) and 13 s (270 k-points, light settings) on 4 vCPUs (AMD EPYC).", "r²SCAN single point, 3 runs (10 atoms): from 9 s to 11 s (both of those: 270 k-points, spin-polarised, light settings) on 16 vCPUs (AMD EPYC), summing to 31 s.", "r²SCAN relaxation (10 atoms, 288 k-points, 6 steps): 13 s on 16 vCPUs (AMD EPYC).", "r²SCAN single point with band energies (10 atoms, 405 k-points, bands at 463 k-points): 19 s on 16 vCPUs (AMD EPYC).", "Together these used 20 vCPU-minutes."]}}